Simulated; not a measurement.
{"formula": "CaMgSnCl6", "space_group": "P-31c", "property": "band gap", "method": {"name": "HSE06, without phonons or spin–orbit coupling, but for the values that name the coupling", "program": "dft"}, "notes": ["The change that spin–orbit coupling makes to the gap is from HSE06 made self-consistent with it."], "structure": {"cell": {"a": 6.72, "c": 12.015}, "sites": [["Ca", "2c", "1/3", "2/3", 0.25], ["Mg", "2d", "2/3", "1/3", 0.25], ["Sn", "2b", 0, 0, 0], ["Cl", "12i", 0.0239, 0.3659, 0.6299]], "relaxed_in": "r²SCAN+rVV10", "starting_structure": "a calculated one from the Alexandria database"}, "values": {"band_gap_eV": 4.43, "gap_type": "indirect, but nearly direct", "valence_top_at": "Γ", "conduction_bottom_at": "M", "least_direct_gap_eV": 4.45, "least_direct_gap_at": "Γ", "band_gap_with_spin_orbit_eV": 4.23, "least_direct_gap_with_spin_orbit_eV": 4.26}, "ground_state": {"method": "r²SCAN+rVV10", "program": "dft", "energy_above_hull_meV_per_atom": 39, "band_gap_eV": 3.87, "band_gap_with_spin_orbit_eV": 3.65, "magnetic_order": "none"}, "notes_on_the_results": {"on_the_method": {"known_error": "In our tests on ten ionic halides to which it gave 4 to 6 eV, HSE06 was 1.1 to 2.6 eV narrower than the measured band gap."}}, "run_times": {"this_property": ["HSE06 single point with band energies, 2 runs (18 atoms, 12 k-points): 19 s (bands at 1 k-point) and 28 s (bands at 5 k-points) on 16 vCPUs (Intel Xeon).", "HSE06+SOC single point with band energies (18 atoms, 12 k-points, bands at 1 k-point): 82 s on 32 vCPUs (Intel Xeon).", "Together these used 56 vCPU-minutes."]}}